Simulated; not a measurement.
{"formula": "CrV(PO4)2", "space_group": "P1", "property": "Bader charges", "method": {"name": "r²SCAN+U (U = 1 eV on Cr and 1 eV on V), with Bader's analysis of the density", "program": "our DFT code", "known_error": "In our tests on over 100 crystals, our DFT code's and VASP's mean charges of an element differed by 0.01 e in the median, and by about 0.3 e at most, in perchlorates, where our DFT code's match a calculation with all the electrons."}, "notes": ["Sites are numbered by element in the order of the structure's list, and are given only where an element's atoms differ by 0.05 e or more.", "A Bader charge is not an oxidation state: in a salt it's usually smaller, and in an alloy it also counts how the atoms share the space.", "Our own script averages the atoms' charges, and gives any maximum of the density on a bond between two like atoms of a non-metal or metalloid to those atoms.", "The remaining notes are on the crystal's structure and ground state.", "In our tests on oxides, the gap in r²SCAN with a U missed measured ones by 0.5 eV on average, and was about as often too wide as too narrow.", "r²SCAN+U can choose the wrong magnetic order, or give one to a crystal that really has none.", "With a U, an order of the d orbitals can distort a crystal far more than it really does."], "caution": "The crystal's structure or ground state is in some doubt; see the notes after the results.", "values": {"mean_charges_e": {"Cr": 1.99, "V": 2.06, "P": 3.9, "O": -1.48}, "charges_of_unlike_sites_e": {"O1": -1.49, "O2": -1.46, "O3": -1.45, "O4": -1.52, "O5": -1.5, "O6": -1.46, "O7": -1.45, "O8": -1.49, "O9": -1.5, "O10": -1.47, "O11": -1.47, "O12": -1.5, "O13": -1.49, "O14": -1.47, "O15": -1.46, "O16": -1.52, "O17": -1.52, "O18": -1.47, "O19": -1.47, "O20": -1.5, "O21": -1.5, "O22": -1.47, "O23": -1.45, "O24": -1.5}, "mean_basin_volumes_Å3": {"Cr": 8.4, "V": 7.8, "P": 2.8, "O": 14.6}}, "structure": {"cell": {"a": 8.261, "b": 8.307, "c": 8.317, "alpha": 61.66, "beta": 62.05, "gamma": 62.02}, "sites": [["Cr", "1a", 0, 0, 0], ["Cr", "1a", 0.1423, 0.1399, 0.1419], ["Cr", "1a", 0.6413, 0.6408, 0.6404], ["V", "1a", 0.2851, 0.281, 0.2805], ["V", "1a", 0.4967, 0.5007, 0.5007], ["V", "1a", 0.7847, 0.7805, 0.7814], ["P", "1a", 0.0941, 0.6867, 0.3888], ["P", "1a", 0.1868, 0.5987, 0.8916], ["P", "1a", 0.39, 0.095, 0.6877], ["P", "1a", 0.5976, 0.8894, 0.185], ["P", "1a", 0.6887, 0.3889, 0.0954], ["P", "1a", 0.8908, 0.1857, 0.5975], ["O", "1a", 0.0346, 0.6383, 0.8142], ["O", "1a", 0.0457, 0.2003, 0.3919], ["O", "1a", 0.079, 0.894, 0.235], ["O", "1a", 0.1365, 0.5339, 0.3149], ["O", "1a", 0.1459, 0.7531, 0.9635], ["O", "1a", 0.2002, 0.3921, 0.0465], ["O", "1a", 0.2362, 0.0775, 0.8938], ["O", "1a", 0.2478, 0.6469, 0.4648], ["O", "1a", 0.3165, 0.1372, 0.5326], ["O", "1a", 0.3906, 0.0429, 0.2011], ["O", "1a", 0.3932, 0.5801, 0.7397], ["O", "1a", 0.4625, 0.2498, 0.6494], ["O", "1a", 0.535, 0.3132, 0.135], ["O", "1a", 0.5447, 0.8898, 0.7024], ["O", "1a", 0.5786, 0.7359, 0.3932], ["O", "1a", 0.638, 0.8139, 0.0342], ["O", "1a", 0.6493, 0.459, 0.2498], ["O", "1a", 0.7031, 0.5442, 0.8894], ["O", "1a", 0.7371, 0.392, 0.5796], ["O", "1a", 0.7522, 0.962, 0.147], ["O", "1a", 0.8156, 0.0325, 0.637], ["O", "1a", 0.8884, 0.7029, 0.5421], ["O", "1a", 0.8957, 0.235, 0.0761], ["O", "1a", 0.9644, 0.1447, 0.7517]], "relaxed_in": "r²SCAN+U (U = 1 eV on Cr and 1 eV on V)", "starting_structure": "a calculated one from the Alexandria database"}, "ground_state": {"method": "r²SCAN+U", "program": "our DFT code", "energy_above_hull_meV_per_atom": 57, "magnetic_order": "ferrimagnetic", "kind_of_order_is_decided_in_this_method": false}, "notes_on_the_results": {"notes": ["The remaining notes are on the crystal's structure and ground state.", "The crystal's structure is within 0.1 Å of space group R3.", "The crystal's relaxation began in space group R3 with 36 atoms in the primitive cell, and didn't keep that symmetry.", "The magnetic order is undecided, since the lowest states are too close to rank with confidence.", "The gap depends on the order: in r²SCAN+U and on the same k-points, another state, with opposed spins and no net moment, has a gap that is 0.05 eV wider."]}, "run_times": {"this_property": ["Our DFT code, r²SCAN+U single point with Bader charges (36 atoms, 144 k-points, spin-polarised): 4.4 min on 16 vCPUs (AMD EPYC)."]}}